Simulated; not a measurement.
{"formula": "In7AlAs8", "space_group": "F-43m", "property": "point defect", "of": {"defect": "C on As's site", "site": ["As", "16e", 0.875, 0.875, 0.875]}, "method": {"name": "HSE06 supercell at one k-point, with the atoms held where r²SCAN+rVV10 left them after a search in PBEsol, and corrected for its size", "program": "VASP 6.6.1, with our DFT code for the band gap and the permittivities, and pydefect 0.10.1 for the correction", "known_error": "Only two deep acceptors' levels were checked, which were 0.06 and 0.13 eV deeper than measured."}, "notes": ["Only the nearest neighbours are listed, so longer bonds may be left out.", "A shallow level's depth isn't the hybrid's own, since the model takes its mass and permittivity from the study in r²SCAN."], "caution": "Some of these results are doubtful; see the notes after them.", "structure": {"cell": {"a": 12.055}, "sites": [["In", "4a", 0, 0, 0], ["In", "24g", 0.0007, 0.25, 0.25], ["Al", "4b", 0.5, 0.5, 0.5], ["As", "16e", 0.3804, 0.3804, 0.3804], ["As", "16e", 0.875, 0.875, 0.875]], "relaxed_in": "r²SCAN+rVV10", "starting_structure": "an ordered model of a disordered alloy, made by putting other elements into a structure from the Materials Project or the Crystallography Open Database and relaxing it with the learned potential PET-OMat"}, "values": {"host_band_gap_eV": 0.69, "stable_charges": [0, -1], "transition_levels": [{"charges": "0/-1", "above_valence_band_eV": 0.04, "below_conduction_band_eV": 0.66, "kind": "shallow acceptor"}]}, "ground_state": {"method": "r²SCAN+rVV10", "program": "our DFT code", "energy_above_hull_meV_per_atom": 8, "magnetic_order": "none"}, "notes_on_the_results": {"notes": ["Charges from +1 to −1 were calculated, in a supercell of 64 atoms whose images lie 12.1 Å apart. There, at one mean-value k-point, away from Γ, VASP relaxed nine defect structures with PBEsol, and then, with r²SCAN+rVV10, the best at each charge that the defect held. A relaxation stops, often at its first step in the second functional, once it is predicted to gain under 4 meV more in the first or 8 meV in the second, and that gain is counted. One that runs out of steps may have up to 50 meV left. The size correction (after Kumagai and Oba) uses a static permittivity of 13.7, from our DFT code's perturbation theory with r²SCAN. That functional gives this crystal a direct gap of only 0.43 eV, so the permittivity is a rough one, from a coarse k-mesh that avoids the points of high symmetry. Of two sites it is on the one that is lowest at a charge of −1, by 0.01 eV in PBEsol. Its other charges were started only there, and on another site its levels may differ.", "VASP then ran HSE06 on two of the defect's structures and on the perfect cell, with the atoms held. Those are the states that were stable in r²SCAN or might become so, and the hybrid hasn't tested any other charge. The valence-band top is the perfect cell's highest level, moved by r²SCAN's step from its k-point to the true top, and the gap of 0.7 eV is HSE06's by our DFT code.", "As the Fermi level rises through the gap, the defect's charge goes from 0 to −1. (0/−1) is shallow: no deeper state of its hole was found, and a hydrogen-like model with a calculated band mass of 0.48 free-electron masses binds it by roughly 0.035 eV. No positive state was found to be stable in the gap.", "Counting from the valence-band top, the study from r²SCAN+rVV10's energies, in the same gap, has (0/−1) shallow, about 0.035 eV from the valence-band top by a hydrogen-like model.", "At a charge of −1, it has 4 In at 2.22 Å, where As had 4 In at 2.61 Å.", "In HSE06 some of the charge is in a band at a charge of 0, so that state is left out.", "These further numbers aren't settled. A state at a charge of 0 isn't counted, since some of the charge is in a band. If it is counted, then by HSE06's own states, at 0 and −1, (0/−1) lies 0.08 eV above the valence-band top. The energy of so spread a hole depends on the cell. At its one k-point, the perfect crystal's highest filled level lies 0.14 eV below the valence-band top, and the hole gains up to 0.07 eV by exchange with itself.", "The remaining notes are on the crystal's structure and ground state.", "In r²SCAN+rVV10, a gap as narrow as this crystal's is often half the real one, or less."]}, "run_times": {"this_property": ["Our DFT code, r²SCAN single point, 2 runs (16 atoms): 6 s (3×3×3 k-mesh) and 12 s (5×5×5 k-mesh) on 4 vCPUs (AMD EPYC).", "Our DFT code, r²SCAN single point with band energies (16 atoms, 4×4×4 k-mesh, bands at 32 k-points): 15 s on 16 vCPUs (AMD EPYC).", "Our DFT code, r²SCAN single point with band energies, 2 runs (16 atoms, 4×4×4 k-mesh): 10 s (bands at 2 k-points) and 15 s (bands at 4 k-points) on 4 vCPUs (AMD EPYC).", "Our DFT code, HSE06 single point (16 atoms, 4×4×4 k-mesh): 91 s on 16 vCPUs (AMD EPYC).", "Our DFT code, r²SCAN DFPT permittivity and Born charges with their ground state (16 atoms, 3×3×3 k-mesh): 1.9 min on 16 vCPUs (AMD EPYC).", "Our DFT code, r²SCAN DFPT Γ-point phonons with their ground state (16 atoms, 3×3×3 k-mesh): 11 min on 16 vCPUs (AMD EPYC).", "pydefect, finite-size charge corrections, 9 runs: 2 to 3 s each on 4 vCPUs (AMD EPYC), summing to 21 s.", "Its runs, timed or not, include those on the perfect crystal, and the semilocal search for the defect's structures."]}}